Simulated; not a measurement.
{"formula": "BaLa2Ru", "space_group": "R-3m", "property": "electric field gradients and quadrupole couplings", "method": {"name": "r²SCAN", "program": "dft", "known_error": "In our tests on 74 crystals, none a known magnet or with a U, 83 quadrupole couplings lay typically 10% from the measured ones, but small ones can be far off, and in four salts with nearly degenerate d orbitals Fe's Mössbauer splittings were mostly 1.6 to 3 times too large."}, "notes": ["The gradients are for atoms at rest. Vzz is the tensor's principal value of largest size. A coupling is the size of eQVzz/h, for the isotope's tabulated quadrupole moment Q (Stone, IAEA, INDC(NDS)-0833, 2021).", "The gradients are those of the magnetic state, whose order, uneven filling of the orbitals or slight distortion can give a site a gradient or an asymmetry that the structure's symmetry forbids. Where it makes a site's atoms differ, the largest is given. An NQR line leaves out the hyperfine field of that order, which would split it."], "caution": "Some of these results are doubtful; see the notes after them.", "values": {"sites": {"Ba": {"Vzz_1e21_V_per_m2": -1.01, "asymmetry": 0.0, "isotope": "137Ba", "quadrupole_coupling_size_MHz": 5.79, "highest_NQR_line_MHz": 2.89}, "La": {"Vzz_1e21_V_per_m2": 3.77, "asymmetry": 0.0, "Vzz_axis": "along c", "isotope": "139La", "quadrupole_coupling_size_MHz": 18.8, "highest_NQR_line_MHz": 4.03}, "Ru": {"Vzz_1e21_V_per_m2": -3.85, "asymmetry": 0.0, "isotope": "101Ru", "quadrupole_coupling_size_MHz": 42.8, "highest_NQR_line_MHz": 12.8}}}, "structure": {"cell": {"a": 4.229, "c": 30.843}, "sites": [["Ba", "3a", 0, 0, 0], ["La", "6c", 0, 0, 0.214], ["Ru", "3b", 0, 0, 0.5]], "relaxed_in": "r²SCAN", "starting_structure": "a calculated one from the Alexandria database"}, "ground_state": {"method": "r²SCAN", "program": "dft", "energy_above_hull_meV_per_atom": null, "magnetic_order": "antiferromagnetic"}, "notes_on_the_results": {"notes": ["At Ba and Ru, a coarser mesh of k-points may change the gradient by up to a quarter, or by 0.04 × 10²¹ V/m² where it is small.", "The remaining notes are on the crystal's structure and ground state.", "Each spin is spread over several atoms or lies between them. The spin density's absolute value adds up to 0.91 μB per formula unit, and the moments within atomic spheres, without their signs, to 0.15. The state that counts as parallel spins has a net moment of 0.19 μB per formula unit, though part of that state's own spin density is opposed, so that its absolute value adds up to 0.78. DFT often gives a metal weak moments that the real one lacks, so this one's may not be real."]}, "run_times": {"this_property": ["r²SCAN single point with electric field gradients, 2 runs (8 atoms, spin-polarised): 2.4 min (675 k-points) and 4.1 min (1,323 k-points) on 4 vCPUs (Intel Xeon).", "r²SCAN single point with electric field gradients, 2 runs (8 atoms, spin-polarised): 1.7 min (675 k-points) and 2.9 min (1,323 k-points) on 16 vCPUs (Intel Xeon).", "Together these used 98 vCPU-minutes."]}}